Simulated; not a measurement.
{"formula": "Pt3Ag", "space_group": "Cmmm", "property": "optical response and colour of a metal", "method": {"name": "r²SCAN", "program": "dft", "known_error": "In our tests on 21 metals, its reflectance near 633 nm missed the measured one by 4 percentage points in the median, but by 19 to 28 in copper, TiN and AuAl₂, and in an earlier test by 38 in VN."}, "notes": ["The spectrum is that of independent particles, without local fields or spin–orbit coupling. The free electrons' damping isn't calculated, but taken as 0.1 eV. The transitions between bands are smeared by 0.1 eV, and their lifetimes, which would smooth peaks and dips, are left out.", "A reflectance is a flat surface's at normal incidence, and the colour is that of its mirror reflection in daylight. They and ε are means over polarisations. The film is free-standing and has that mean ε, and the sunlight is AM1.5G. The sphere is far smaller than the wavelength, and a value for a range is a mean over photon energy.", "r²SCAN puts the filled d bands of Ag too high, so any transitions from them begin too low, in a true metal by some tenths of an eV.", "The lowest plasmon is taken as the first energy at which ε₁ rises through zero with an ε₂ under 2, or under 5 if that zero is sharp."], "structure": {"cell": {"a": 5.592, "b": 8.068, "c": 2.766}, "sites": [["Pt", "2a", 0, 0, 0], ["Pt", "4f", 0.25, 0.25, 0.5], ["Ag", "2b", 0.5, 0, 0]], "relaxed_in": "r²SCAN", "starting_structure": "a calculated one from the Alexandria database"}, "values": {"unscreened_plasma_energy_of_free_electrons_eV": 7.12, "least_unscreened_plasma_energy_over_polarisations_eV": 6.55, "polarisation_of_plasmon_and_onset": "along c", "lowest_plasmon_eV": null, "interband_onset_eV": null, "reflectance_percent": {"450 nm": 64, "550 nm": 70, "633 nm": 73, "650 nm": 74}, "permittivity_at_633_nm": {"ε1": -17, "ε2": 17}, "interband_ε2": {"0.5 eV": 110, "0.75 eV": 61, "1 eV": 36, "1.25 eV": 26, "1.5 eV": 22, "2 eV": 16, "3 eV": 10, "5 eV": 4.7}, "plasmonic_quality_−ε1/ε2_at_633_nm": 0.99, "colour_CIELAB": {"L*": 87, "a*": 1, "b*": 5, "C*": 5}, "sunlight_absorbed_by_an_opaque_piece_percent": 23, "daylight_through_a_10_nm_film_percent": 24, "width_of_hyperbolic_range_eV": 0.0, "absorption_of_a_small_sphere_in_water_um2_per_um3": {"400 to 700 nm": 16, "700 to 1350 nm": 2.6}, "mean_interband_ε2_from_800_to_2500_nm": 45}, "ground_state": {"method": "r²SCAN", "program": "dft", "energy_above_hull_meV_per_atom": 6, "magnetic_order": "none"}, "notes_on_the_results": {"notes": ["The free electrons' plasma energy is 7.12 eV (6.9 along a, 6.5 along b and 7.9 along c). The plasmon is given for light polarised along c, where the crystal conducts best. That polarisation's ε₁ first rises through zero at 5.98 eV, but with an ε₂ of 3.9 that is too damped to count as a plasmon. With such a loss a zero counts only if its width is under a fifth of its energy, and this one's width is 3.23 eV. That polarisation has no plasmon up to 24 eV.", "For light polarised along c, the ε₂ of the transitions between bands is already over 1 at 0.3 eV, the lowest energy that is looked at, so no onset is given.", "At 633 nm, depending on the polarisation, it reflects 75% along a, 69% along b and 76% along c, a contrast of 7 points.", "The absorption of a small sphere of it in water has no strong, clear peak between 0.5 and 5 eV, but rises to 100 μm² per μm³ by 5 eV. The sphere's plasmon needs ε₁ near −3.5 and a small ε₂.", "From 5.91 eV to 5.98 eV, ε₁ is negative for one polarisation and positive for another. But to count as hyperbolic it has to be larger in size than ε₂ in both, and no such range is 0.05 eV wide. Within that stretch it comes nearest at 5.94 eV, where ε is 0.07 + 3.7i along a, −0.09 + 3.9i along b and −0.10 + 3.9i along c."]}, "run_times": {"this_property": ["r²SCAN single point with independent-particle optics (4 atoms, 960 k-points, 480-point k-mesh for the optics, 74 bands, k·p interpolation between the k-points): 90 s on 4 vCPUs (Intel Xeon)."]}}